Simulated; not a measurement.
{"formula": "CaBi2HfO6", "space_group": "R3", "property": "spin–orbit splittings at the band edges", "method": {"name": "r²SCAN with spin–orbit coupling", "program": "dft", "known_error": "In our tests on 11 semiconductors with no atom heavier than tellurium, r²SCAN's split-off energies were typically 5% under the measured ones (in Carrier and Wei, arXiv:cond-mat/0403409), while its gaps are usually too narrow, and its spin splittings have had only one test against measurement (Sakano et al., arXiv:1205.3005)."}, "notes": ["The bands, and so the gap, were made self-consistent with spin–orbit coupling, with no atom moved.", "Coordinates of k are in the reciprocal axes of the conventional cell.", "The remaining notes are on the crystal's structure and ground state.", "With spin–orbit coupling a gap in r²SCAN is usually too narrow, so it needn't be nearer the real one than the gap without."], "structure": {"cell": {"a": 5.913, "c": 14.847}, "sites": [["Ca", "3a", 0, 0, 0], ["Bi", "3a", 0, 0, 0.2172], ["Bi", "3a", 0, 0, 0.7148], ["Hf", "3a", 0, 0, 0.5053], ["O", "9b", 0.0123, 0.4195, 0.78], ["O", "9b", 0.0284, 0.7519, 0.6079]], "relaxed_in": "r²SCAN", "starting_structure": "a calculated one from the Alexandria database"}, "values": {"r²SCAN_gap_without_the_coupling_eV": 3.6, "r²SCAN_gap_with_the_coupling_eV": 3.01, "valence_top_at": "near k = (0.29, 0.04, 1.37)", "conduction_bottom_at": "near k = (0.15, 0.37, 1.08)", "valence_spin_splitting_meV": 32, "conduction_spin_splitting_meV": 420, "conduction_spin_splitting_coefficient_α_eV_Å": 1.3}, "ground_state": {"method": "r²SCAN", "program": "dft", "energy_above_hull_meV_per_atom": 54, "magnetic_order": "none"}, "notes_on_the_results": {"notes": ["Without the coupling, the conduction edge at the zone-boundary point k = (0, 0.5, 1) has three levels within 1.15 eV. With it, the second pair of levels there lies 674 meV higher than the first, and the third 1.85 eV higher. The closest fit to one threefold level has a split-off energy of 1.30 eV, with the reverse of the coupling's sign in p orbitals. That doesn't count as a value, since levels so far apart may be unrelated, and fit by chance.", "Without the coupling, the valence edge isn't a threefold level that lies clear of the other bands, so it gets no split-off energy.", "Spins at the valence edge: the band's two branches lie 32 meV apart. The edge is a valley away from the k-points at which time reversal makes them meet, so it has no linear coefficient.", "Spins at the conduction edge: the band's two branches lie 422 meV apart. The edge lies 0.171 Å⁻¹ from the zone-boundary point k = (0, 0.5, 1), where time reversal makes them meet, and 124 meV lower than the band there. Near that point they part by 2αk, with a linear coefficient α of 1.33 eV Å roughly along [3 −2 0], 0.20 roughly along [2 3 1], and next to nothing at right angles to both. The spins keep mostly to one axis, roughly along [2 2 −3]. Their component along it makes up 97% of their squared length, with each direction of k weighted by its splitting squared. The points that are equivalent to it, or nearly, have other axes, and over them all the share is 91%. Rashba's pattern makes up 53% of the spins' squared length, with the same weights.", "The remaining notes are on the crystal's structure and ground state.", "Without spin–orbit coupling, a wide gap in r²SCAN of an oxide of Bi is typically within about 10% of the measured edge of absorption."]}, "run_times": {"this_property": ["r²SCAN+SOC single point with band energies (10 atoms, 4×4×4 k-mesh, with a search for the band edges over many further k-points): 18 s on 16 vCPUs (AMD EPYC)."]}}